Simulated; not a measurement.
{"material": "Ru(0001) on TiAl-ended Ti₃AlN(111) (antiperovskite structure)", "family": "metal films on ceramics with which they would react", "design": {"metal": "Ru(0001)", "substrate": "Ti3AlN(111):TiAl"}, "interface": "Ru(0001) on TiAl-ended Ti₃AlN(111) (antiperovskite structure)", "metal_structure": "hcp", "model": "A clean film on a clean face, at 0 K. It is strained to a common cell with at least six of its atoms to a layer, and never to a smaller one or a multiple of that, even where the two lattices match, so it usually meets the face at many different sites. The work of adhesion is the work to part them, or twice the metal's surface energy if that is less. The contact angle follows from it by the Young–Dupré equation.", "method": "r²SCAN+rVV10 with PAW at 450 eV, in the DFT code. The learned potential PET-MAD searched for the face's reconstruction and the film's placing, and DFT relaxed the lowest that it found, with the ceramic's lower half held and the film's outer layers rigid. There is no dipole correction. Each material's crystal and surface energy, and an insulator's band edges, were calculated once beforehand, and aren't among this design's timed runs.", "check_against_measurements": {"summary": "This method failed its check. On 45 pairs that would react, changes in the work of adhesion were 1.3 J/m² from those of liquid drops, mostly read at second hand, where 0.45 was allowed and predicting none gives 0.94. Under half of the large changes had the right sign. The drops' works were divided by 0.78, for temperature. A real drop lies on the products of its reaction, while this film lies on the unreacted crystal. The angle was not scored, and the height and any barrier are unchecked.", "properties": {}}, "warnings": ["This face's ending names its highest atoms, or an ionic crystal's highest cation, which needn't make up its whole outer plane."], "caution": "Some of these results are doubtful; see the notes after them.", "work_of_adhesion_J_per_m2": 5.86, "work_to_part_J_per_m2": 5.86, "work_to_part_before_sides_relax_J_per_m2": 6.2, "work_to_part_by_PET_MAD_J_per_m2": 4.94, "contact_angle_degrees": 36, "metal_surface_energy_J_per_m2": 3.24, "ceramic_surface_energy_mean_of_both_faces_J_per_m2": 2.46, "first_layer_above_highest_ceramic_atom_angstrom": 2.07, "first_layer_to_nearest_ceramic_atom": {"Ru–Ti": {"least_angstrom": 2.3, "mean_angstrom": 2.5}, "Ru–Al": {"least_angstrom": 2.41, "mean_angstrom": 3.06}, "Ru–N": {"least_angstrom": 3.42, "mean_angstrom": 3.95}}, "in_the_top_angstrom_of_a_cell_of_the_bare_face": "1 Al and 3 Ti", "area_angstrom2": 87.5, "film_principal_strains": [0.0345, 0.0345], "angle_as_laid_between_film_shortest_in_plane_bond_and_face_shortest_repeat_degrees": 16.1, "k_mesh": [3, 3, 1], "crystals": ["Ti₃AlN is indexed in Pm-3m, with a = 4.105 Å, as DFT relaxed it. It started from the Materials Project's entry mp-10675, which PET-MAD relaxed first."], "structure_relaxed_by_PET_MAD": {"cell_angstrom": [[-8.707, -5.027, 0.0], [0.0, -10.054, 0.0], [0.0, 0.0, 27.53]], "elements": ["Ti", "Ti", "Ti", "Ti", "Ti", "Ti", "Ti", "Ti", "Ti", "Al", "Al", "Al", "N", "N", "N", "Ti", "Ti", "Ti", "Ti", "Ti", "Ti", "Ti", "Ti", "Ti", "Al", "Al", "Al", "N", "N", "N", "Ti", "Ti", "Ti", "Ti", "Ti", "Ti", "Ti", "Ti", "Ti", "Al", "Al", "Al", "N", "N", "N", "Ti", "Ti", "Ti", "Ti", "Ti", "Ti", "Ti", "Ti", "Ti", "Al", "Al", "Al", "N", "N", "N", "Ru", "Ru", "Ru", "Ru", "Ru", "Ru", "Ru", "Ru", "Ru", "Ru", "Ru", "Ru", "Ru", "Ru", "Ru", "Ru", "Ru", "Ru", "Ru", "Ru", "Ru", "Ru", "Ru", "Ru", "Ru", "Ru", "Ru", "Ru", "Ru", "Ru", "Ru", "Ru", "Ru", "Ru", "Ru", "Ru", "Ru", "Ru", "Ru", "Ru", "Ru", "Ru", "Ru", "Ru", "Ru", "Ru", "Ru", "Ru", "Ru", "Ru", "Ru", "Ru"], "positions_angstrom": [[0.084, -1.655, 13.589], [-5.767, -11.871, 13.639], [-3.001, -6.676, 13.603], [-7.27, -9.326, 13.575], [-4.3, -4.178, 13.592], [-1.523, -9.064, 13.611], [-1.347, -4.172, 13.616], [-7.289, -14.211, 13.585], [-4.434, -9.291, 13.571], [-2.79, -11.713, 13.337], [-0.048, -6.688, 13.528], [-5.839, -6.707, 13.53], [0.043, -3.35, 12.368], [-5.784, -13.449, 12.351], [-2.979, -8.361, 12.37], [-2.895, -10.031, 11.138], [0.012, -5.034, 11.152], [-5.836, -5.059, 11.184], [-1.42, -2.536, 11.135], [-7.27, -12.584, 11.177], [-4.378, -7.525, 11.158], [-4.35, -12.573, 11.141], [-1.487, -7.52, 11.176], [-7.226, -7.576, 11.155], [-5.806, -10.089, 11.172], [-2.891, -5.018, 11.185], [-0.02, -10.048, 11.194], [-2.892, -1.674, 9.963], [-0.007, -6.713, 9.976], [-5.81, -6.7, 9.96], [-2.902, -3.352, 8.767], [0.0, -8.379, 8.767], [-5.805, -8.379, 8.767], [-4.354, -10.892, 8.767], [-1.451, -5.865, 8.767], [-7.256, -5.865, 8.767], [-1.451, -0.838, 8.767], [-7.256, -10.892, 8.767], [-4.354, -5.865, 8.767], [-0.0, -3.352, 8.767], [-5.805, -3.352, 8.767], [-2.902, -8.379, 8.767], [-5.807, -10.053, 7.55], [-2.904, -5.025, 7.55], [-0.002, -10.053, 7.55], [-0.002, -1.638, 6.321], [-5.807, -11.692, 6.321], [-2.905, -6.665, 6.321], [-7.23, -9.23, 6.323], [-4.328, -4.203, 6.323], [-1.425, -9.23, 6.323], [-1.483, -4.203, 6.322], [-7.288, -14.258, 6.322], [-4.386, -9.23, 6.322], [-2.904, -11.728, 6.433], [-0.002, -6.7, 6.433], [-5.807, -6.7, 6.433], [-0.003, -3.348, 5.5], [-5.808, -13.402, 5.5], [-2.906, -8.375, 5.5], [-7.112, -5.553, 15.683], [-9.262, -7.52, 15.713], [-8.53, -10.179, 15.665], [-7.801, -12.844, 15.635], [-11.27, -9.466, 15.714], [-10.426, -12.135, 15.658], [-9.742, -14.946, 15.754], [-13.196, -11.331, 15.69], [-12.421, -14.002, 15.762], [-11.937, -16.76, 15.727], [-15.195, -13.218, 15.629], [-14.538, -15.822, 15.746], [-13.917, -8.636, 15.735], [-8.231, -14.404, 17.783], [-10.338, -6.334, 17.813], [-9.63, -9.047, 17.814], [-8.932, -11.722, 17.827], [-12.3, -8.237, 17.8], [-11.622, -10.992, 17.798], [-10.904, -13.655, 17.817], [-14.297, -10.195, 17.826], [-13.652, -12.879, 17.808], [-12.958, -15.588, 17.814], [-7.626, -7.085, 17.798], [-6.978, -9.748, 17.803], [-14.989, -17.491, 17.809], [-7.162, -5.537, 19.902], [-9.171, -7.47, 19.902], [-8.502, -10.177, 19.902], [-7.832, -12.884, 19.902], [-11.181, -9.404, 19.902], [-10.511, -12.111, 19.902], [-9.841, -14.818, 19.902], [-13.19, -11.337, 19.902], [-12.52, -14.044, 19.902], [-11.851, -16.751, 19.902], [-15.2, -13.271, 19.902], [-14.53, -15.978, 19.902], [-13.86, -8.63, 19.902], [-8.278, -14.431, 22.03], [-10.288, -6.31, 22.03], [-9.618, -9.017, 22.03], [-8.948, -11.724, 22.03], [-12.297, -8.244, 22.03], [-11.627, -10.951, 22.03], [-10.958, -13.658, 22.03], [-14.307, -10.177, 22.03], [-13.637, -12.884, 22.03], [-12.967, -15.591, 22.03], [-7.609, -7.084, 22.03], [-6.939, -9.79, 22.03], [-14.976, -17.525, 22.03]]}, "structure_relaxed_by_DFT": {"cell_angstrom": [[-8.707, -5.027, 0.0], [0.0, -10.054, 0.0], [0.0, 0.0, 27.53]], "elements": ["Ti", "Ti", "Ti", "Ti", "Ti", "Ti", "Ti", "Ti", "Ti", "Al", "Al", "Al", "N", "N", "N", "Ti", "Ti", "Ti", "Ti", "Ti", "Ti", "Ti", "Ti", "Ti", "Al", "Al", "Al", "N", "N", "N", "Ti", "Ti", "Ti", "Ti", "Ti", "Ti", "Ti", "Ti", "Ti", "Al", "Al", "Al", "N", "N", "N", "Ti", "Ti", "Ti", "Ti", "Ti", "Ti", "Ti", "Ti", "Ti", "Al", "Al", "Al", "N", "N", "N", "Ru", "Ru", "Ru", "Ru", "Ru", "Ru", "Ru", "Ru", "Ru", "Ru", "Ru", "Ru", "Ru", "Ru", "Ru", "Ru", "Ru", "Ru", "Ru", "Ru", "Ru", "Ru", "Ru", "Ru", "Ru", "Ru", "Ru", "Ru", "Ru", "Ru", "Ru", "Ru", "Ru", "Ru", "Ru", "Ru", "Ru", "Ru", "Ru", "Ru", "Ru", "Ru", "Ru", "Ru", "Ru", "Ru", "Ru", "Ru", "Ru", "Ru", "Ru", "Ru"], "positions_angstrom": [[0.046, -1.629, 13.493], [-5.766, -11.832, 13.588], [-2.995, -6.668, 13.56], [-7.293, -9.292, 13.568], [-4.32, -4.183, 13.556], [-1.498, -9.031, 13.561], [-1.38, -4.158, 13.592], [-7.295, -14.207, 13.565], [-4.46, -9.22, 13.516], [-2.791, -11.687, 13.365], [-0.042, -6.673, 13.546], [-5.865, -6.699, 13.548], [0.022, -3.348, 12.346], [-5.797, -13.44, 12.331], [-2.972, -8.352, 12.344], [-2.888, -10.032, 11.126], [-0.019, -5.028, 11.143], [-5.844, -5.046, 11.157], [-1.44, -2.535, 11.119], [-7.275, -12.562, 11.169], [-4.368, -7.531, 11.125], [-4.362, -12.564, 11.127], [-1.482, -7.512, 11.152], [-7.243, -7.583, 11.133], [-5.816, -10.075, 11.163], [-2.912, -5.013, 11.166], [-0.015, -10.044, 11.17], [-2.901, -1.672, 9.956], [-0.006, -6.707, 9.967], [-5.814, -6.7, 9.954], [-2.902, -3.352, 8.767], [0.0, -8.379, 8.767], [-5.805, -8.379, 8.767], [-4.354, -10.892, 8.767], [-1.451, -5.865, 8.767], [-7.256, -5.865, 8.767], [-1.451, -0.838, 8.767], [-7.256, -10.892, 8.767], [-4.354, -5.865, 8.767], [0.0, -3.352, 8.767], [-5.805, -3.352, 8.767], [-2.902, -8.379, 8.767], [-5.807, -10.053, 7.55], [-2.904, -5.025, 7.55], [-0.002, -10.053, 7.55], [-0.002, -1.638, 6.321], [-5.807, -11.692, 6.321], [-2.905, -6.665, 6.321], [-7.23, -9.23, 6.323], [-4.328, -4.203, 6.323], [-1.425, -9.23, 6.323], [-1.483, -4.203, 6.322], [-7.288, -14.258, 6.322], [-4.386, -9.23, 6.322], [-2.904, -11.728, 6.433], [-0.002, -6.7, 6.433], [-5.807, -6.7, 6.433], [-0.003, -3.348, 5.5], [-5.808, -13.402, 5.5], [-2.906, -8.375, 5.5], [-7.109, -5.559, 15.638], [-9.223, -7.497, 15.659], [-8.508, -10.165, 15.644], [-7.784, -12.86, 15.611], [-11.24, -9.452, 15.675], [-10.428, -12.124, 15.62], [-9.736, -14.935, 15.672], [-13.16, -11.341, 15.645], [-12.414, -14.025, 15.677], [-11.929, -16.78, 15.737], [-15.164, -13.24, 15.606], [-14.52, -15.846, 15.693], [-13.885, -8.616, 15.692], [-8.253, -14.422, 17.754], [-10.291, -6.314, 17.77], [-9.617, -9.036, 17.784], [-8.925, -11.724, 17.77], [-12.287, -8.262, 17.782], [-11.602, -10.971, 17.773], [-10.923, -13.657, 17.779], [-14.293, -10.185, 17.767], [-13.621, -12.896, 17.762], [-12.958, -15.571, 17.778], [-7.605, -7.088, 17.76], [-6.954, -9.767, 17.776], [-14.975, -17.511, 17.784], [-7.153, -5.537, 19.82], [-9.162, -7.471, 19.82], [-8.493, -10.178, 19.82], [-7.823, -12.885, 19.82], [-11.172, -9.404, 19.82], [-10.502, -12.111, 19.82], [-9.832, -14.818, 19.82], [-13.181, -11.338, 19.82], [-12.512, -14.045, 19.82], [-11.842, -16.752, 19.82], [-15.191, -13.271, 19.82], [-14.521, -15.978, 19.82], [-13.851, -8.631, 19.82], [-8.27, -14.432, 21.947], [-10.279, -6.311, 21.947], [-9.609, -9.018, 21.947], [-8.939, -11.725, 21.947], [-12.288, -8.244, 21.947], [-11.618, -10.951, 21.947], [-10.949, -13.658, 21.947], [-14.298, -10.178, 21.947], [-13.628, -12.885, 21.947], [-12.958, -15.592, 21.947], [-7.6, -7.084, 21.947], [-6.93, -9.791, 21.947], [-14.968, -17.525, 21.947]]}, "notes_on_the_results": {"known_limit": "The work to part is the strained film's, while the metal's surface energy is the unstrained one. The contact angle, the cap on the work of adhesion and any interface energy therefore mix the two, and may be biased where the strain changes the film's area by over 5%, as it does in this cell. The size of that bias wasn't calculated. ", "warnings": ["The ceramic itself would cleave for less than the work of adhesion, at 4.92 J/m².", "By PET-MAD's energies of known phases, these two would react, by 0.46 eV an atom. This is their contact before any new phase has grown."]}, "run_times": ["search of a film's placings with PET-MAD (112 atoms): 69 s on 16 vCPUs (AMD EPYC).", "r²SCAN+rVV10 relaxation of a slab, 5 runs (52 to 112 atoms): 34 to 216 s each on 16 vCPUs (AMD EPYC, Intel Xeon)."]}